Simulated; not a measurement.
{"formula": "K2NaPaO4", "space_group": "P2/m", "property": "refractive index and optical absorption", "method": {"name": "r²SCAN by independent particles, moved to HSE06's gap, without excitons, local fields, phonons or spin–orbit coupling", "program": "dft", "known_error": "In our tests on 54 crystals with direct gaps over 1.2 eV, it missed the refractive index measured below the gap by 3% on average, while Abbe numbers were about a quarter too high, and absorption near the edge was often only half the measured."}, "notes": ["If p, d or f levels of Pa form a band edge, spin–orbit coupling mixes them, which can brighten a weak or forbidden transition, though not one that parity forbids, and can shrink the spread between polarisations. r²SCAN misplaces the f levels of Pa, so the transitions from or to them are unreliable.", "The onsets share the error of HSE06's gap. In our three tests on gaps that end in an empty f level, HSE06 without spin–orbit coupling lay 0 to 1.1 eV above the measured optical gap.", "Coordinates of k are in the reciprocal axes of the conventional cell.", "The remaining notes are on the crystal's structure and ground state.", "Few compounds of Pa have been made, so a missing competing phase is likelier than usual.", "Where empty 5f levels set the gap, that in r²SCAN can be far narrower than a hybrid functional's, and we haven't tested it against measurement.", "With spin–orbit coupling a gap in r²SCAN is usually too narrow, so it needn't be nearer the real one than the gap without."], "caution": "Some of these results are doubtful; see the notes after them.", "structure": {"cell": {"a": 5.929, "b": 3.595, "c": 6.455, "beta": 107.58}, "sites": [["K", "1a", 0, 0, 0], ["K", "1e", 0.5, 0.5, 0], ["Na", "1f", 0, 0.5, 0.5], ["Pa", "1g", 0.5, 0, 0.5], ["O", "2m", 0.282, 0, 0.693], ["O", "2n", 0.294, 0.5, 0.311]], "relaxed_in": "r²SCAN", "starting_structure": "a calculated one from the Alexandria database"}, "values": {"refractive_index_at_long_wavelengths": 1.75, "electronic_permittivity": 3.05, "refractive_index_at_589_nm": 1.77, "refractive_index_at_589_nm_by_polarisation": {"at 52° from a": 1.7, "along b": 1.79, "at 35° from c": 1.83}, "birefringence_at_long_wavelengths": 0.122, "birefringence_at_589_nm": 0.129, "abbe_number": 45, "onset_of_direct_absorption_at_1_per_μm_eV": 5.82, "onset_above_band_gap_eV": 0.78, "onset_of_direct_absorption_at_10_per_μm_eV": 6.2, "direct_absorption_at_589_nm_per_μm": 0, "efficiency_of_an_ideal_solar_cell_0.5_μm_thick_by_direct_absorption_percent": 0.0}, "ground_state": {"method": "r²SCAN", "program": "dft", "energy_above_hull_meV_per_atom": 13, "magnetic_order": "none"}, "notes_on_the_results": {"notes": ["Every transition is moved up by 1.64 eV, which makes the least direct gap 5.12 eV, as in HSE06. The band gap in HSE06 is 5.04 eV, and without phonons nothing is absorbed between the two.", "The transition across r²SCAN's least direct gap, at a point near k = (0.57, 0, −0.25), is forbidden or nearly so: its Kane energy 2|p|²/m is under 0.01 eV. No transition at that point up to 3.0 eV higher has a mean Kane energy of 1 eV.", "Direct absorption that is under 1 per μm, but can still matter in a thick piece, begins at the least direct gap of 5.12 eV.", "Some polarisation reaches 1 per μm at 5.25 eV, and each has done so by 5.90 eV. But they don't all reach it at once until 6.08 eV.", "Up to 12 eV, the mean ε₂, smoothed by 0.1 eV, has 6 peaks, of which the lowest in energy and the most prominent are 2.0 at 6.8 eV, 4.9 at 9.3 eV, 3.9 at 10.1 eV and 3.5 at 11.2 eV.", "Spin–orbit coupling, which is left out, narrows the least direct gap by 0.15 eV, and may move the onsets by as much."]}, "run_times": {"this_property": ["HSE06 single point with band energies (8 atoms, 48 k-points, bands at 7 k-points): 38 s on 16 vCPUs (AMD EPYC).", "r²SCAN single point with independent-particle optics (8 atoms, 140 k-points, 70-point k-mesh for the optics, 72 bands, k·p interpolation between the k-points): 16 s on 4 vCPUs (AMD EPYC).", "r²SCAN single point with independent-particle optics (8 atoms, 140 k-points, 1 k-point for the optics, 26 empty bands): 7 s on 4 vCPUs (AMD EPYC).", "Together these used 12 vCPU-minutes."]}}